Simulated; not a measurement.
{"series": "Hyperfine couplings: oxygen vacancies in amorphous In–Ga–Zn oxides with In:Zn = 3:1", "what_changes": "Ga's share of the cations, and the rate of cooling where the members' names differ in it", "about": "These values are gathered from the members' own records, and the series may have further members that aren't given here. A pair of members is compared in the methods that have both. The methods disagree on it if two put it in opposite orders, each by more than any stated margin, and it's otherwise too close to tell if one is within that margin. Signs are counted likewise. A percentage is null where the mean size is within the margin. Agreement between methods doesn't show that they're right.", "quantities": [{"quantity": "the mean over a film of the standard deviation of the whole ESR pattern at charge +1, in mT", "methods_and_checks": ["Plane-wave PAW DFT in VASP 6.6.1, with the potentials In_d, Ga_d_GW, Zn, O and H, at 450 eV, in a periodic amorphous cell of about 72 metal atoms, made self-consistent at the one k-point (¼, ¼, ¼). Each run begins with a rough one in PBEsol, which in a charged cell gives a BRMIX warning, as it starts from neutral atoms. Every run is a single point at a structure that r²SCAN relaxed in our DFT code, in a cell that a learned potential had quenched. A defect's structure is a minimum from a search about one site. It needn't be the lowest there, nor its charge the stable one. The cell has one defect for about 100 O, and a uniform background cancels any charge. Its O are matched to the perfect film's by the least movement, which also names any vacant site, and a distance from the defect is from the nearest of that site and its H. r²SCAN and LAK are meta-GGAs, and HSE06 is a screened hybrid. A hyperfine coupling, as ESR or ENDOR sees it, is between the cell's one unpaired electron and a nucleus, with the atoms at rest, scalar relativity and no spin–orbit coupling. It has an isotropic (Fermi contact) part and a dipolar one, and its principal values include both. The core's polarisation is included for O, and left out for the metals. The nuclear g-factors are 5.586 for ¹H, −0.758 for ¹⁷O, 1.231 for ¹¹⁵In, 1.344 for ⁶⁹Ga and 0.350 for ⁶⁷Zn, from PySCF's table. An atom's spin is that within its own sphere, so the atoms' spins add up to less than one, and H's small sphere holds only about 37% of a neutral H atom's. The spread is the share of the atoms over which the spin lies, by the participation ratio of their spins' sizes. The pattern's standard deviation is that in field of all the ESR lines together, resolved splittings included, from the couplings of all the cell's In, Ga and H, taken as those isotopes, over all directions, at a g of 2 and in a much greater field. It isn't one line's width, and where one nucleus gives most of it, ESR may see separate lines. In, Ga and Zn count as bonded to O within 2.65, 2.35 and 2.5 Å, and to H within 2.45, 2.2 and 2.25, and H to O within 1.3. Such a form is almost never the stable one, and many sites have none. Of about 2,100, 99% lay over the mean of the two neighbouring charges in HSE06, and a neutral H atom by 1.7 to 3.2 eV. In eight small radicals in r²SCAN, each element's largest principal values were on average within 3% of those of PySCF with all electrons. In another, whose spin lies in a p orbital of O, r²SCAN's isotropic part there was 50% too large, and HSE06's 4%. At a Zn with spin in its d shell, the core's term that is left out can exceed the isotropic coupling. In six defects' cells in r²SCAN, four k-points moved the largest isotropic coupling by at most 3%, though in three the gap closed, so a larger cell, which wasn't tried, might not hold the electron so. LAK's and HSE06's values are at r²SCAN's structure, and would differ at their own. No second code has repeated a film. Against the largest principal values at ten nuclei, of interstitial Zn in ZnSe, H in CaF₂, muonium in MgO and the radicals ZnH, GaO and InO, HSE06's median miss was 5%, with eight within 30%, which passes our bars of 15% and three quarters. r²SCAN's was 5%, and LAK's 6%. But the only Ga and In among them, in GaO and InO, were 46 and 68% too small in HSE06, 30 and 44% in r²SCAN, and 10 and 12% in LAK. We found no measured coupling of a vacancy, or in a film. Sites with no such form, which can be most of them, give no value. Two sites that lead to one form count once, and a quantity is over those that have it in all its methods. The methods share their atoms, so they can agree on a difference that is only the sample's scatter."], "members": [{"member": "In:Ga:Zn = 3:1:1, cooled at 10 K/ps", "note": "Over 19 values, with a standard error of about 31.5. In 11, the form is shallow in r²SCAN, and may ionise in a larger cell. In 4, the form relaxes to another structure in HSE06. In 2, the form lies over another that a wider search found at its site.", "r²SCAN": 240.3, "LAK": 243.5, "HSE06": 259.5}, {"member": "In:Ga:Zn = 3:2:1, cooled at 10 K/ps", "note": "Over 17 values, with a standard error of about 32.1. In 1, the form lies over another that a wider search found at its site. In 11, the form is shallow in r²SCAN, and may ionise in a larger cell.", "r²SCAN": 186.1, "LAK": 192.2, "HSE06": 204.2}], "agreement": {"margin": 45.4, "all methods": {"on_each_member's_sign": {"agree": 2, "disagree": 0}, "on_each_pair's_order": {"agree": 1, "disagree": 0}}, "LAK against r²SCAN": {"on_each_member's_sign": {"agree": 2, "disagree": 0}, "on_each_pair's_order": {"agree": 1, "disagree": 0}, "mean_difference": 4.65, "mean_absolute_difference_as_percent_of_the_mean_size": 2.2, "mean_absolute_difference_in_changes_between_members_as_percent_of_their_mean_size": 5.4}, "HSE06 against r²SCAN": {"on_each_member's_sign": {"agree": 2, "disagree": 0}, "on_each_pair's_order": {"agree": 1, "disagree": 0}, "mean_difference": 18.6, "mean_absolute_difference_as_percent_of_the_mean_size": 8.7, "mean_absolute_difference_in_changes_between_members_as_percent_of_their_mean_size": 2.0}}}, {"quantity": "the mean over a film of ¹¹⁵In's isotropic coupling at the metal with the most spin at charge +1, in MHz", "methods_and_checks": ["Plane-wave PAW DFT in VASP 6.6.1, with the potentials In_d, Ga_d_GW, Zn, O and H, at 450 eV, in a periodic amorphous cell of about 72 metal atoms, made self-consistent at the one k-point (¼, ¼, ¼). Each run begins with a rough one in PBEsol, which in a charged cell gives a BRMIX warning, as it starts from neutral atoms. Every run is a single point at a structure that r²SCAN relaxed in our DFT code, in a cell that a learned potential had quenched. A defect's structure is a minimum from a search about one site. It needn't be the lowest there, nor its charge the stable one. The cell has one defect for about 100 O, and a uniform background cancels any charge. Its O are matched to the perfect film's by the least movement, which also names any vacant site, and a distance from the defect is from the nearest of that site and its H. r²SCAN and LAK are meta-GGAs, and HSE06 is a screened hybrid. A hyperfine coupling, as ESR or ENDOR sees it, is between the cell's one unpaired electron and a nucleus, with the atoms at rest, scalar relativity and no spin–orbit coupling. It has an isotropic (Fermi contact) part and a dipolar one, and its principal values include both. The core's polarisation is included for O, and left out for the metals. The nuclear g-factors are 5.586 for ¹H, −0.758 for ¹⁷O, 1.231 for ¹¹⁵In, 1.344 for ⁶⁹Ga and 0.350 for ⁶⁷Zn, from PySCF's table. An atom's spin is that within its own sphere, so the atoms' spins add up to less than one, and H's small sphere holds only about 37% of a neutral H atom's. The spread is the share of the atoms over which the spin lies, by the participation ratio of their spins' sizes. The pattern's standard deviation is that in field of all the ESR lines together, resolved splittings included, from the couplings of all the cell's In, Ga and H, taken as those isotopes, over all directions, at a g of 2 and in a much greater field. It isn't one line's width, and where one nucleus gives most of it, ESR may see separate lines. In, Ga and Zn count as bonded to O within 2.65, 2.35 and 2.5 Å, and to H within 2.45, 2.2 and 2.25, and H to O within 1.3. Such a form is almost never the stable one, and many sites have none. Of about 2,100, 99% lay over the mean of the two neighbouring charges in HSE06, and a neutral H atom by 1.7 to 3.2 eV. In eight small radicals in r²SCAN, each element's largest principal values were on average within 3% of those of PySCF with all electrons. In another, whose spin lies in a p orbital of O, r²SCAN's isotropic part there was 50% too large, and HSE06's 4%. At a Zn with spin in its d shell, the core's term that is left out can exceed the isotropic coupling. In six defects' cells in r²SCAN, four k-points moved the largest isotropic coupling by at most 3%, though in three the gap closed, so a larger cell, which wasn't tried, might not hold the electron so. LAK's and HSE06's values are at r²SCAN's structure, and would differ at their own. No second code has repeated a film. Against the largest principal values at ten nuclei, of interstitial Zn in ZnSe, H in CaF₂, muonium in MgO and the radicals ZnH, GaO and InO, HSE06's median miss was 5%, with eight within 30%, which passes our bars of 15% and three quarters. r²SCAN's was 5%, and LAK's 6%. But the only Ga and In among them, in GaO and InO, were 46 and 68% too small in HSE06, 30 and 44% in r²SCAN, and 10 and 12% in LAK. We found no measured coupling of a vacancy, or in a film. Sites with no such form, which can be most of them, give no value. Two sites that lead to one form count once, and a quantity is over those that have it in all its methods. The methods share their atoms, so they can agree on a difference that is only the sample's scatter."], "members": [{"member": "In:Ga:Zn = 3:1:1, cooled at 10 K/ps", "note": "Over 16 values, with a standard error of about 340. In 8, the form is shallow in r²SCAN, and may ionise in a larger cell. In 3, the form relaxes to another structure in HSE06. In 2, the form lies over another that a wider search found at its site.", "r²SCAN": 2424.0, "LAK": 2481.0, "HSE06": 2635.0}, {"member": "In:Ga:Zn = 3:2:1, cooled at 10 K/ps", "note": "Over 8 values, with a standard error of about 333. In 7, the form is shallow in r²SCAN, and may ionise in a larger cell.", "r²SCAN": 2802.0, "LAK": 2960.0, "HSE06": 3153.0}], "agreement": {"margin": 480.0, "all methods": {"on_each_member's_sign": {"agree": 2, "disagree": 0}, "on_each_pair's_order": {"agree": 0, "disagree": 0, "too_close_to_tell": 1}}, "LAK against r²SCAN": {"on_each_member's_sign": {"agree": 2, "disagree": 0}, "on_each_pair's_order": {"agree": 0, "disagree": 0, "too_close_to_tell": 1}, "mean_difference": 108.0, "mean_absolute_difference_as_percent_of_the_mean_size": 4.1, "mean_absolute_difference_in_changes_between_members_as_percent_of_their_mean_size": null}, "HSE06 against r²SCAN": {"on_each_member's_sign": {"agree": 2, "disagree": 0}, "on_each_pair's_order": {"agree": 0, "disagree": 0, "too_close_to_tell": 1}, "mean_difference": 281.0, "mean_absolute_difference_as_percent_of_the_mean_size": 10.8, "mean_absolute_difference_in_changes_between_members_as_percent_of_their_mean_size": null}}}]}